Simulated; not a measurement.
{"formula": "CaPtIn3", "space_group": "Pnma", "property": "relaxed structure and formation energy", "method": {"name": "r²SCAN", "program": "dft", "known_error": "On alloys and other crystals with few anions or none in our tests, it missed measured formation enthalpies by 0.05 eV per atom and volumes by 1.5% on average. Its competing phases and elements may have used any of our builds. Put on one zero, their energies agreed within 0.13 meV per atom in nine of ten, but about one magnetic run in fifty ended in another state."}, "notes": ["A learned potential took the relaxation's first steps, and DFT finished it. No distortion of lower symmetry was looked for, except any that an order of spins or orbitals brings, so the crystal may be unstable against one.", "The values with spin–orbit coupling rest on a further run, with no atom moved. All the others leave it out.", "The hull is built from a list of measured and predicted phases of these elements, in the same method. Most of those were relaxed by a learned potential and then loosely by DFT, which in a few left the potential's cell as it was.", "In our tests the cohesive energies of 22 transition metals missed by 0.4 eV per atom on average, and a compound carries its elements' errors in proportion.", "The states at the Fermi level are averaged over about 0.1 eV.", "A label such as In1 counts that element's sites, in the structure's order.", "The formation energy is relative to fcc Ca, fcc Pt and tetragonal In."], "values": {"formation_energy_eV_per_atom": -0.645, "energy_above_hull_meV_per_atom": 45, "cohesive_energy_eV_per_atom": 3.64, "band_gap_eV": 0.0, "states_at_fermi_level_per_eV_per_atom": 0.26, "unenhanced_sommerfeld_coefficient_mJ_per_K2_per_mol_of_atoms": 0.61, "density_g_per_cm3": 8.13, "volume_Å3_per_atom": 23.66, "magnetic_order": "none", "formation_energy_with_spin_orbit_eV_per_atom": -0.638, "band_gap_with_spin_orbit_eV": 0.0, "states_at_fermi_level_with_spin_orbit_per_eV_per_atom": 0.26, "dimensions_of_bonding": 3, "is_polar": false, "nearest_neighbours_Å": {"Pt–In": 2.68, "Ca–Pt": 3.2}, "neighbours": {"Ca": "2 Pt at 3.20 Å and 11 In at 3.29 to 4.09 Å", "Pt": "7 In at 2.68 to 2.85 Å and 2 Ca at 3.20 Å", "In1": "3 Pt (1 at 2.76 and 2 at 2.80 Å), 6 In at 3.00 to 3.40 Å and 3 Ca (2 at 3.29 and 1 at 3.39 Å) [distorted cuboctahedron]", "In2": "2 Pt at 2.85 Å, 6 In at 3.00 to 3.39 Å and 4 Ca (2 at 3.37, 1 at 3.69 and 1 at 4.02 Å)", "In3": "2 Pt at 2.68 and 2.73 Å (149° apart), 6 In (2 at 3.11, 2 at 3.39 and 2 at 3.40 Å) and 3 Ca (2 at 3.35 and 1 at 3.52 Å)"}, "lowest_mixture_of_other_formulas": [{"formula": "CaPtIn2", "space_group": "Cmcm", "share_of_atoms": 0.4, "formation_energy_eV_per_atom": -0.824, "structure_is_from": "the Materials Project"}, {"formula": "CaIn2", "space_group": "P6_3/mmc", "share_of_atoms": 0.3, "formation_energy_eV_per_atom": -0.594, "structure_is_from": "the Materials Project"}, {"formula": "PtIn2", "space_group": "Fm-3m", "share_of_atoms": 0.3, "formation_energy_eV_per_atom": -0.608, "structure_is_from": "the Materials Project"}], "energy_above_that_mixture_meV_per_atom": 45}, "structure": {"cell": {"a": 9.016, "b": 4.413, "c": 11.896}, "sites": [["Ca", "4c", 0.199, 0.25, 0.001], ["Pt", "4c", 0.1207, 0.25, 0.6397], ["In", "4c", 0.057, 0.25, 0.4125], ["In", "4c", 0.3483, 0.25, 0.2898], ["In", "4c", 0.4088, 0.25, 0.6965]], "relaxed_in": "r²SCAN", "before_relaxation": {"source": "a calculated one from the Alexandria database", "space_group": "Pnma", "cell": {"a": 9.048, "b": 4.452, "c": 12.02}, "sites": [["Ca", "4c", 0.1989, 0.25, 0.0016], ["Pt", "4c", 0.1201, 0.25, 0.6395], ["In", "4c", 0.0573, 0.25, 0.4126], ["In", "4c", 0.3476, 0.25, 0.2908], ["In", "4c", 0.4095, 0.25, 0.6945]]}}, "notes_on_the_results": {"notes": ["Another structure of this formula, one built by analogy with a form of CaPtGa₃, in space group I4mm, lies 48 meV per atom above the crystal.", "No moments survive from a start with parallel spins."]}, "run_times": {"relaxation_and_ground_state": ["The learned potential PET-MAD, first guess at the structure, which DFT may not use (20 atoms): 8 s on 4 vCPUs (AMD EPYC).", "r²SCAN single point, 2 runs (20 atoms): 38 s (72 k-points, light settings) and 60 s (24 k-points, spin-polarised) on 4 vCPUs (Intel Xeon).", "r²SCAN single point, 2 runs (20 atoms): 21 s (72 k-points, spin-polarised, light settings) and 33 s (192 k-points) on 16 vCPUs (Intel Xeon).", "r²SCAN relaxation (20 atoms, 84 k-points, 5 steps): 35 s on 16 vCPUs (Intel Xeon).", "r²SCAN single point with band energies (20 atoms, 120 k-points, bands at 117 k-points): 59 s on 16 vCPUs (Intel Xeon).", "r²SCAN single point with density of states (20 atoms, 48 k-points, 384-point k-mesh for the density of states): 37 s on 16 vCPUs (Intel Xeon).", "r²SCAN+SOC single point with density of states (20 atoms, 48 k-points, 384-point k-mesh for the density of states): 1.7 min on 16 vCPUs (Intel Xeon).", "Together these used 84 vCPU-minutes."]}}